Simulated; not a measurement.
{"material": "In₀.₀₆₂₅Ga₀.₉₃₇₅N/In₀.₁₈₇₅Al₀.₁₂₅Ga₀.₆₈₇₅N on GaN(0001)", "family": "junctions of wurtzite nitrides and oxides", "design": {"substrate": "GaN", "face": "0001", "first": "In0.0625Ga0.9375N", "second": "In0.1875Al0.125Ga0.6875N"}, "junction": "In₀.₀₆₂₅Ga₀.₉₃₇₅N/In₀.₁₈₇₅Al₀.₁₂₅Ga₀.₆₈₇₅N on GaN(0001)", "substrate": "GaN", "face": "0001", "method": "VASP. Each layer is strained to the substrate's lattice and relaxed in r²SCAN+rVV10. Its band edges are HSE06's, plus the shift that spin–orbit coupling gives the valence edge in r²SCAN. A superlattice of the two, relaxed in r²SCAN, lines them up. An alloy's conduction edge is the centre of its lowest unfolded valley.", "check_against_measurements": {"summary": "Against ten measured wurtzite junctions, all with GaN or ZnO as one side, changes in the barrier for holes were worse than predicting none. That comes from ScAlN on GaN, which missed a second-hand value (Jin et al., 2020, as quoted by Lonergan et al., 2026) by 0.79 eV. Our DFT code gives the same barrier within 0.01, and the cause is unchecked. Scandium was left out of these rules after that was seen. The other nine missed by 0.07 on average, where their measured barriers average only 0.11 and none is over 0.25, so they miss the bar too. Of four barriers for electrons, two came out at about half the measured value, and one at over twice it. Larger barriers are unchecked, and the gaps weren't scored.", "properties": {"barrier for electrons": {"bar": "missed, with only four measured junctions against the six needed, which were 0.18 eV off on barriers that average 0.33", "least_change_taken_as_resolved": "0.35 eV"}, "barrier for holes": {"bar": "missed, with an error in a change of 0.25 eV, or 0.09 without one junction with scandium, where predicting no change has 0.17 and the bar is half of that", "least_change_taken_as_resolved": "0.35 eV"}}, "failed": {"barrier for holes, counting one junction with scandium, which was then left out of the family": "an error in a change of 0.25 eV, against a bar of 0.09 and 0.17 for predicting no change"}}, "limits": "The atoms are at rest and the interfaces abrupt. Each layer is taken as coherent and uniform, whether or not it could be grown so. This method's gaps are mostly too small, by up to about 0.3 eV in cubic III–V compounds, 0.5 in cubic II–VI ones and 0.9 in ZnO, so it can close a narrow gap that is really open. On this polar face the layers' polarisation gives them fields. The barriers are the steps at the interfaces, without those. An alloy's small cell can split its top valence bands without any strain, which lifts its valence edge. The small cell also mixes the valleys, so the conduction edge can lie 0.3 eV above the cell's lowest level, and is then uncertain by about 0.1. The line-up is the mean over two cuts of the alloy's cell, of which the first is shown.", "definition": "A barrier is the step in energy that a carrier meets in passing from the first layer into the second, as the mean of the superlattice's two interfaces. For electrons it is the second layer's conduction edge less the first's, and for holes the first layer's valence edge less the second's.", "barriers_eV": {"HSE06": {"electrons": -0.172, "holes": -0.033}, "HSE06 with spin–orbit coupling": {"electrons": -0.172, "holes": -0.031}}, "alignment_as_calculated": "of type I, with both carriers in the second layer, though its smaller barrier is near enough to zero for the method's error to change the type", "fields_along_0001_in_the_superlattices_layers_MV_per_cm": [0.4, -0.7], "first_layer": {"material": "In0.0625Ga0.9375N", "cell": "one special quasirandom structure of 32 atoms", "unstrained_a_by_Vegards_law_A": 3.204, "mean_strain_in_plane_percent": -0.69, "strain_along_growth_axis_percent": 0.42, "mean_tensile_stress_in_plane_GPa": -3.1, "mean_bond_lengths_A": {"Ga–N": 1.945, "In–N": 2.089}, "band_gap_eV": {"HSE06": 2.964, "HSE06 with spin–orbit coupling": 2.962}, "HSE06_valleys_above_conduction_edge_eV": {"Γ": [0.0], "U": [2.26, 2.26, 2.26], "K": [3.16], "M": [3.35, 3.35, 3.35]}, "r2SCAN_splitting_of_top_two_valence_bands_by_strain_and_the_cells_low_symmetry_eV": 0.008, "structure_before_relaxing": {"cell_A": [[6.364, 0.0, 0.0], [-3.182, 5.511, 0.0], [0.0, 0.0, 10.471]], "symbols": ["In", "N", "Ga", "N", "Ga", "N", "Ga", "N", "Ga", "N", "Ga", "N", "Ga", "N", "Ga", "N", "Ga", "N", "Ga", "N", "Ga", "N", "Ga", "N", "Ga", "N", "Ga", "N", "Ga", "N", "Ga", "N"], "positions_A": [[0.0, 1.837, 1.309], [0.0, 1.837, 3.272], [1.591, 0.919, 3.927], [1.591, 0.919, 0.654], [0.0, 1.837, 6.544], [0.0, 1.837, 8.508], [1.591, 0.919, 9.162], [1.591, 0.919, 5.89], [-1.591, 4.593, 1.309], [-1.591, 4.593, 3.272], [0.0, 3.674, 3.927], [0.0, 3.674, 0.654], [-1.591, 4.593, 6.544], [-1.591, 4.593, 8.508], [0.0, 3.674, 9.162], [0.0, 3.674, 5.89], [3.182, 1.837, 1.309], [3.182, 1.837, 3.272], [4.773, 0.919, 3.927], [4.773, 0.919, 0.654], [3.182, 1.837, 6.544], [3.182, 1.837, 8.508], [4.773, 0.919, 9.162], [4.773, 0.919, 5.89], [1.591, 4.593, 1.309], [1.591, 4.593, 3.272], [3.182, 3.674, 3.927], [3.182, 3.674, 0.654], [1.591, 4.593, 6.544], [1.591, 4.593, 8.508], [3.182, 3.674, 9.162], [3.182, 3.674, 5.89]]}, "structure_after_relaxing": {"cell_A": [[6.364, 0.0, 0.0], [-3.182, 5.511, 0.0], [0.0, 0.0, 10.472]], "symbols": ["In", "N", "Ga", "N", "Ga", "N", "Ga", "N", "Ga", "N", "Ga", "N", "Ga", "N", "Ga", "N", "Ga", "N", "Ga", "N", "Ga", "N", "Ga", "N", "Ga", "N", "Ga", "N", "Ga", "N", "Ga", "N"], "positions_A": [[0.0, 1.837, 1.336], [-0.0, 1.837, 3.447], [1.608, 0.909, 3.969], [1.684, 0.865, 0.591], [0.0, 1.837, 6.544], [0.0, 1.837, 8.511], [1.604, 0.911, 9.129], [1.599, 0.914, 5.917], [-1.582, 4.598, 1.297], [-1.587, 4.595, 3.269], [-0.0, 3.694, 3.969], [0.0, 3.781, 0.591], [-1.599, 4.588, 6.548], [-1.602, 4.587, 8.492], [-0.0, 3.69, 9.129], [0.0, 3.684, 5.917], [3.182, 1.827, 1.297], [3.182, 1.832, 3.269], [4.756, 0.909, 3.969], [4.68, 0.865, 0.591], [3.182, 1.846, 6.548], [3.182, 1.85, 8.492], [4.76, 0.911, 9.129], [4.765, 0.914, 5.917], [1.582, 4.598, 1.297], [1.587, 4.595, 3.269], [3.182, 3.674, 3.913], [3.182, 3.674, 0.661], [1.599, 4.588, 6.548], [1.602, 4.587, 8.492], [3.182, 3.674, 9.166], [3.182, 3.674, 5.872]]}}, "second_layer": {"material": "In0.1875Al0.125Ga0.6875N", "cell": "one special quasirandom structure of 32 atoms", "unstrained_a_by_Vegards_law_A": 3.24, "mean_strain_in_plane_percent": -1.79, "strain_along_growth_axis_percent": 1.06, "mean_tensile_stress_in_plane_GPa": -7.7, "mean_bond_lengths_A": {"Al–N": 1.898, "Ga–N": 1.944, "In–N": 2.089}, "band_gap_eV": {"HSE06": 2.759, "HSE06 with spin–orbit coupling": 2.76}, "HSE06_valleys_above_conduction_edge_eV": {"Γ": [0.0], "U": [2.27, 2.28, 2.27], "K": [3.07], "M": [3.44, 3.42, 3.46]}, "r2SCAN_splitting_of_top_two_valence_bands_by_strain_and_the_cells_low_symmetry_eV": 0.011, "structure_before_relaxing": {"cell_A": [[6.364, 0.0, 0.0], [-3.182, 5.511, 0.0], [0.0, 0.0, 10.625]], "symbols": ["Ga", "N", "In", "N", "Ga", "N", "Ga", "N", "In", "N", "Ga", "N", "Ga", "N", "Ga", "N", "Ga", "N", "Al", "N", "Ga", "N", "Ga", "N", "Ga", "N", "Al", "N", "Ga", "N", "In", "N"], "positions_A": [[0.0, 1.837, 1.328], [0.0, 1.837, 3.32], [1.591, 0.919, 3.984], [1.591, 0.919, 0.664], [0.0, 1.837, 6.64], [0.0, 1.837, 8.632], [1.591, 0.919, 9.296], [1.591, 0.919, 5.976], [-1.591, 4.593, 1.328], [-1.591, 4.593, 3.32], [0.0, 3.674, 3.984], [0.0, 3.674, 0.664], [-1.591, 4.593, 6.64], [-1.591, 4.593, 8.632], [0.0, 3.674, 9.296], [0.0, 3.674, 5.976], [3.182, 1.837, 1.328], [3.182, 1.837, 3.32], [4.773, 0.919, 3.984], [4.773, 0.919, 0.664], [3.182, 1.837, 6.64], [3.182, 1.837, 8.632], [4.773, 0.919, 9.296], [4.773, 0.919, 5.976], [1.591, 4.593, 1.328], [1.591, 4.593, 3.32], [3.182, 3.674, 3.984], [3.182, 3.674, 0.664], [1.591, 4.593, 6.64], [1.591, 4.593, 8.632], [3.182, 3.674, 9.296], [3.182, 3.674, 5.976]]}, "structure_after_relaxing": {"cell_A": [[6.364, 0.0, 0.0], [-3.182, 5.511, 0.0], [0.0, 0.0, 10.622]], "symbols": ["Ga", "N", "In", "N", "Ga", "N", "Ga", "N", "In", "N", "Ga", "N", "Ga", "N", "Ga", "N", "Ga", "N", "Al", "N", "Ga", "N", "Ga", "N", "Ga", "N", "Al", "N", "Ga", "N", "In", "N"], "positions_A": [[-0.001, 1.853, 1.276], [-0.136, 1.876, 3.235], [1.568, 0.959, 4.051], [1.607, 1.033, 0.594], [-0.032, 1.83, 6.683], [-0.017, 1.833, 8.638], [1.607, 0.927, 9.245], [1.577, 0.92, 6.15], [-1.553, 4.602, 1.38], [-1.626, 4.473, 3.477], [0.0, 3.65, 4.025], [0.116, 3.638, 0.577], [-1.588, 4.568, 6.64], [-1.502, 4.632, 8.586], [0.023, 3.682, 9.251], [0.003, 3.646, 5.977], [3.196, 1.835, 1.359], [3.296, 1.902, 3.318], [4.771, 0.934, 3.958], [4.77, 0.906, 0.649], [3.209, 1.822, 6.634], [3.208, 1.733, 8.56], [4.764, 0.904, 9.294], [4.783, 0.926, 5.873], [1.581, 4.598, 1.392], [1.614, 4.612, 3.385], [3.173, 3.655, 4.014], [3.087, 3.632, 0.774], [1.583, 4.608, 6.578], [1.501, 4.662, 8.513], [3.156, 3.673, 9.305], [3.172, 3.657, 5.935]]}}, "superlattice_before_relaxing": {"cell_A": [[6.364, 0.0, 0.0], [-3.182, 5.511, 0.0], [0.0, 0.0, 31.641]], "symbols": ["In", "N", "Ga", "N", "Ga", "N", "Ga", "N", "Ga", "N", "Ga", "N", "Ga", "N", "Ga", "N", "Ga", "N", "Ga", "N", "Ga", "N", "Ga", "N", "Ga", "N", "Ga", "N", "Ga", "N", "Ga", "N", "In", "N", "Ga", "N", "Ga", "N", "Ga", "N", "Ga", "N", "Ga", "N", "Ga", "N", "Ga", "N", "Ga", "N", "In", "N", "Ga", "N", "Ga", "N", "In", "N", "Ga", "N", "Ga", "N", "Ga", "N", "Ga", "N", "Al", "N", "Ga", "N", "Ga", "N", "Ga", "N", "Al", "N", "Ga", "N", "In", "N", "Ga", "N", "In", "N", "In", "N", "Ga", "N", "Ga", "N", "Al", "N", "Ga", "N", "Al", "N"], "positions_A": [[0.0, 1.837, 1.336], [0.0, 1.837, 3.447], [1.608, 0.909, 3.969], [1.684, 0.865, 0.591], [0.0, 1.837, 6.544], [0.0, 1.837, 8.511], [1.604, 0.911, 9.129], [1.599, 0.914, 5.917], [-1.582, 4.598, 1.297], [-1.587, 4.595, 3.269], [-0.0, 3.694, 3.969], [0.0, 3.781, 0.591], [-1.599, 4.588, 6.548], [-1.602, 4.587, 8.492], [-0.0, 3.69, 9.129], [0.0, 3.684, 5.917], [3.182, 1.827, 1.297], [3.182, 1.832, 3.269], [4.756, 0.909, 3.969], [4.68, 0.865, 0.591], [3.182, 1.846, 6.548], [3.182, 1.85, 8.492], [4.76, 0.911, 9.129], [4.765, 0.914, 5.917], [1.582, 4.598, 1.297], [1.587, 4.595, 3.269], [3.182, 3.674, 3.913], [3.182, 3.674, 0.661], [1.599, 4.588, 6.548], [1.602, 4.587, 8.492], [3.182, 3.674, 9.166], [3.182, 3.674, 5.872], [0.0, 1.837, 11.808], [0.0, 1.837, 13.919], [1.608, 0.909, 14.441], [1.684, 0.865, 11.063], [-1.582, 4.598, 11.77], [-1.587, 4.595, 13.741], [-0.0, 3.694, 14.441], [0.0, 3.781, 11.063], [3.182, 1.827, 11.77], [3.182, 1.832, 13.741], [4.756, 0.909, 14.441], [4.68, 0.865, 11.063], [1.582, 4.598, 11.77], [1.587, 4.595, 13.741], [3.182, 3.674, 14.385], [3.182, 3.674, 11.133], [-0.001, 1.853, 16.984], [-0.136, 1.876, 18.943], [1.568, 0.959, 19.759], [1.607, 1.033, 16.302], [-0.032, 1.83, 22.391], [-0.017, 1.833, 24.346], [1.607, 0.927, 24.953], [1.577, 0.92, 21.858], [-1.553, 4.602, 17.088], [-1.626, 4.473, 19.185], [0.0, 3.65, 19.733], [0.116, 3.638, 16.285], [-1.588, 4.568, 22.348], [-1.502, 4.632, 24.294], [0.023, 3.682, 24.959], [0.003, 3.646, 21.685], [3.196, 1.835, 17.067], [3.296, 1.902, 19.026], [4.771, 0.934, 19.666], [4.77, 0.906, 16.357], [3.209, 1.822, 22.342], [3.208, 1.733, 24.268], [4.764, 0.904, 25.002], [4.783, 0.926, 21.581], [1.581, 4.598, 17.1], [1.614, 4.612, 19.093], [3.173, 3.655, 19.722], [3.087, 3.632, 16.482], [1.583, 4.608, 22.286], [1.501, 4.662, 24.221], [3.156, 3.673, 25.014], [3.172, 3.657, 21.643], [-0.001, 1.853, 27.606], [-0.136, 1.876, 29.565], [1.568, 0.959, 30.381], [1.607, 1.033, 26.924], [-1.553, 4.602, 27.71], [-1.626, 4.473, 29.807], [0.0, 3.65, 30.355], [0.116, 3.638, 26.907], [3.196, 1.835, 27.689], [3.296, 1.902, 29.648], [4.771, 0.934, 30.287], [4.77, 0.906, 26.979], [1.581, 4.598, 27.722], [1.614, 4.612, 29.715], [3.173, 3.655, 30.344], [3.087, 3.632, 27.104]]}, "superlattice_after_relaxing": {"cell_A": [[6.364, 0.0, 0.0], [-3.182, 5.511, 0.0], [0.0, 0.0, 31.641]], "symbols": ["In", "N", "Ga", "N", "Ga", "N", "Ga", "N", "Ga", "N", "Ga", "N", "Ga", "N", "Ga", "N", "Ga", "N", "Ga", "N", "Ga", "N", "Ga", "N", "Ga", "N", "Ga", "N", "Ga", "N", "Ga", "N", "In", "N", "Ga", "N", "Ga", "N", "Ga", "N", "Ga", "N", "Ga", "N", "Ga", "N", "Ga", "N", "Ga", "N", "In", "N", "Ga", "N", "Ga", "N", "In", "N", "Ga", "N", "Ga", "N", "Ga", "N", "Ga", "N", "Al", "N", "Ga", "N", "Ga", "N", "Ga", "N", "Al", "N", "Ga", "N", "In", "N", "Ga", "N", "In", "N", "In", "N", "Ga", "N", "Ga", "N", "Al", "N", "Ga", "N", "Al", "N"], "positions_A": [[-0.061, 1.833, 1.393], [0.002, 1.826, 3.489], [1.622, 0.892, 3.967], [1.667, 0.864, 0.797], [0.013, 1.829, 6.555], [0.008, 1.833, 8.521], [1.609, 0.905, 9.143], [1.609, 0.904, 5.92], [-1.598, 4.558, 1.321], [-1.582, 4.566, 3.29], [0.013, 3.687, 3.987], [0.001, 3.76, 0.604], [-1.591, 4.582, 6.56], [-1.596, 4.583, 8.502], [0.003, 3.685, 9.144], [0.011, 3.678, 5.932], [3.203, 1.828, 1.33], [3.21, 1.826, 3.296], [4.766, 0.892, 4.006], [4.67, 0.86, 0.504], [3.186, 1.838, 6.563], [3.185, 1.846, 8.504], [4.765, 0.908, 9.134], [4.772, 0.902, 5.945], [1.585, 4.596, 1.276], [1.598, 4.59, 3.262], [3.186, 3.664, 3.939], [3.166, 3.653, 0.6], [1.606, 4.578, 6.573], [1.607, 4.58, 8.511], [3.19, 3.67, 9.179], [3.186, 3.667, 5.892], [0.0, 1.834, 11.815], [-0.006, 1.836, 13.922], [1.612, 0.933, 14.452], [1.686, 0.863, 11.075], [-1.579, 4.6, 11.793], [-1.586, 4.602, 13.774], [0.022, 3.695, 14.434], [-0.001, 3.781, 11.076], [3.187, 1.825, 11.773], [3.188, 1.833, 13.738], [4.753, 0.908, 14.456], [4.683, 0.867, 11.061], [1.585, 4.603, 11.766], [1.589, 4.608, 13.726], [3.164, 3.673, 14.381], [3.188, 3.675, 11.143], [-0.01, 1.859, 17.022], [-0.133, 1.886, 18.966], [1.58, 0.97, 19.742], [1.605, 1.029, 16.392], [-0.034, 1.837, 22.369], [-0.019, 1.837, 24.324], [1.602, 0.934, 24.936], [1.577, 0.927, 21.841], [-1.602, 4.578, 17.09], [-1.631, 4.48, 19.186], [0.005, 3.664, 19.721], [0.104, 3.651, 16.359], [-1.584, 4.578, 22.337], [-1.5, 4.639, 24.281], [0.022, 3.684, 24.943], [0.003, 3.657, 21.673], [3.193, 1.867, 17.062], [3.302, 1.932, 19.02], [4.771, 0.944, 19.655], [4.76, 0.911, 16.411], [3.207, 1.826, 22.332], [3.205, 1.733, 24.255], [4.764, 0.909, 24.985], [4.777, 0.931, 21.569], [1.601, 4.591, 17.087], [1.631, 4.617, 19.083], [3.176, 3.669, 19.739], [3.078, 3.63, 16.316], [1.579, 4.617, 22.278], [1.497, 4.668, 24.21], [3.155, 3.678, 24.981], [3.172, 3.665, 21.65], [-0.006, 1.855, 27.598], [-0.14, 1.877, 29.567], [1.58, 0.952, 30.349], [1.599, 1.04, 26.905], [-1.561, 4.606, 27.674], [-1.638, 4.473, 29.765], [-0.002, 3.674, 30.309], [0.112, 3.637, 26.89], [3.192, 1.842, 27.654], [3.291, 1.907, 29.606], [4.748, 0.923, 30.248], [4.769, 0.911, 26.96], [1.581, 4.599, 27.687], [1.616, 4.61, 29.669], [3.168, 3.655, 30.308], [3.085, 3.635, 27.067]]}, "run_times": ["r²SCAN+rVV10 relaxation of a strained layer in VASP, 2 runs (32 atoms): 1,165 to 2,400 s each on 16 vCPUs (AMD EPYC, Intel Xeon).", "r²SCAN and HSE06 levels of a strained layer in VASP, 2 runs (32 atoms): 2,507 to 2,701 s each on 16 vCPUs (AMD EPYC, Intel Xeon).", "r²SCAN levels of a strained layer, without and with spin–orbit coupling, in VASP, 2 runs (32 atoms): 1,528 to 1,576 s each on 16 vCPUs (AMD EPYC, Intel Xeon).", "r²SCAN relaxation of the superlattice in VASP, 3 runs (96 atoms): 3,028 to 5,197 s each on 60 vCPUs (AMD EPYC)."]}